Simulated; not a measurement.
{"formula": "Zr2Mn4Fe3C3", "space_group": "C2/c", "property": "relaxed structure and formation energy", "method": {"name": "r²SCAN", "program": "dft", "known_error": "On magnetic metals in our tests, it missed measured formation enthalpies by 0.08 eV per atom and volumes by 2% on average. Its competing phases and elements may have used any of our builds. Put on one zero, their energies agreed within 0.13 meV per atom in nine of ten, but about one magnetic run in fifty ended in another state."}, "notes": ["A learned potential took the relaxation's first steps, and DFT finished it. No distortion of lower symmetry was looked for, except any that an order of spins or orbitals brings, so the crystal may be unstable against one.", "The hull is built from a list of measured and predicted phases of these elements, in the same method. Most of those were relaxed by a learned potential and then loosely by DFT, which in a few left the potential's cell as it was.", "In our tests the cohesive energies of 22 transition metals missed by 0.4 eV per atom on average, and a compound carries its elements' errors in proportion.", "The states at the Fermi level are averaged over about 0.1 eV.", "A label such as Mn1 counts that element's sites, in the structure's order.", "Our list of phases has no other structure of this formula, so none was compared.", "r²SCAN puts the magnetic metals Cr, Fe and Co too low in energy beside many of their compounds, so one that has been made can seem unstable, most of all where that element is among its competing phases. In our tests, the formation energies of CoSb, Co₂P, Zr₂Co, HfCo₂, FeGe, FeSi and Cr₃Si lay about 0.1 to 0.2 eV per atom above measured ones, but those of Pt's alloys with Cr or Fe (CrPt₃, FePt, FePt₃ and Fe₃Pt) lay about as far below.", "r²SCAN can give a metal moments that are too large, or that the real one lacks, and can choose the wrong order."], "structure": {"cell": {"a": 8.848, "b": 5.115, "c": 12.936, "beta": 103.34}, "sites": [["Zr", "8f", 0.0422, 0.0822, 0.881], ["Mn", "8f", 0.1097, 0.4102, 0.0789], ["Mn", "8f", 0.2267, 0.4195, 0.4211], ["Fe", "4e", 0, 0.4242, 0.25], ["Fe", "8f", 0.2463, 0.161, 0.2514], ["C", "4c", 0.25, 0.25, 0], ["C", "8f", 0.0871, 0.261, 0.5001]], "relaxed_in": "r²SCAN", "before_relaxation": {"source": "a calculated one from the Open Quantum Materials Database", "space_group": "C2/c", "cell": {"a": 8.745, "b": 5.042, "c": 12.849, "beta": 103.28}, "sites": [["Zr", "8f", 0.0404, 0.0823, 0.8781], ["Mn", "8f", 0.1083, 0.4056, 0.0776], ["Mn", "8f", 0.2297, 0.4201, 0.4224], ["Fe", "4e", 0, 0.4162, 0.25], ["Fe", "8f", 0.2499, 0.1658, 0.2508], ["C", "4c", 0.25, 0.25, 0], ["C", "8f", 0.0878, 0.2633, 0.5]]}}, "values": {"formation_energy_eV_per_atom": -0.234, "energy_above_hull_meV_per_atom": 131, "cohesive_energy_eV_per_atom": 5.33, "band_gap_eV": 0.0, "states_at_fermi_level_per_eV_per_atom": 0.38, "unenhanced_sommerfeld_coefficient_mJ_per_K2_per_mol_of_atoms": 0.89, "density_g_per_cm3": 7.06, "volume_Å3_per_atom": 11.87, "magnetic_order": "antiferromagnetic", "kind_of_order_is_decided_in_this_method": true, "net_moment_μB_per_formula_unit": 0.0, "dimensions_of_bonding": 3, "is_polar": false, "nearest_neighbours_Å": {"Mn–C": 1.95, "Zr–C": 2.28, "Fe–Fe": 2.55}, "neighbours": {"Zr": "3 C (1 at 2.28 and 2 at 2.31 Å), 8 Mn at 2.95 to 3.02 Å, 6 Fe at 3.00 to 3.10 Å and 2 Zr at 3.30 and 3.44 Å", "Mn1 and Mn2": "3 C at 1.95 to 1.96 Å, 3 Fe at 2.60 to 2.62 Å, 5 Mn at 2.64 to 2.98 Å and 4 Zr at 2.95 to 3.02 Å", "Fe1 and Fe2": "4 Fe at 2.55 to 2.56 Å, 4 Mn at 2.60 to 2.62 Å and 4 Zr at 3.00 to 3.10 Å", "C1 and C2": "4 Mn at 1.95 to 1.96 Å and 2 Zr at 2.28 to 2.31 Å [CMn₄Zr₂ octahedron, angles 85 to 99°]"}, "lowest_mixture_of_other_formulas": [{"formula": "Mn4C", "space_group": "Pm-3m", "share_of_atoms": 0.417, "formation_energy_eV_per_atom": -0.076, "structure_is_from": "our own calculations"}, {"formula": "ZrC", "space_group": "Fm-3m", "share_of_atoms": 0.333, "formation_energy_eV_per_atom": -1.003, "structure_is_from": "the Materials Project"}, {"formula": "Fe", "share_of_atoms": 0.25}], "energy_above_that_mixture_meV_per_atom": 131}, "notes_on_the_results": {"notes": ["Through its 3 C, Zr shares edges with 1 Zr and 2 Mn, and corners with 1 Zr (Zr–C–Zr 180°) and 8 Mn. Through its 3 C, each Mn shares edges with 1 Zr and 2 Mn, and corners with 4 Zr and 5 Mn (Mn–C–Mn 95 to 180°). That count leaves out Fe.", "The formation energy is relative to ω-Zr (lower in r²SCAN than its usual form), antiferromagnetic δ-Mn (lower in r²SCAN than its usual form), ferromagnetic bcc Fe and graphite."]}, "run_times": {"relaxation_and_ground_state": ["The learned potential PET-OMat, first guess at the structure, which DFT may not use (24 atoms): 7 s on 4 vCPUs (AMD EPYC).", "r²SCAN single point (24 atoms, 36 k-points, spin-polarised): 67 s on 4 vCPUs (Intel Xeon).", "r²SCAN single point, 88 runs: from 13 s (24 atoms, 160 k-points, light settings) to 3.9 min (24 atoms, 160 k-points, spin-polarised, light settings) on 16 vCPUs, summing to 1.9 h.", "r²SCAN relaxation, 3 runs (24 atoms, spin-polarised, 6 steps): from 77 s (160 k-points) to 2.3 min (144 k-points) on 16 vCPUs (Intel Xeon), summing to 5.5 min.", "r²SCAN single point with band energies (24 atoms, 300 k-points, bands at 233 k-points, spin-polarised): 3.5 min on 16 vCPUs (Intel Xeon).", "Together these used 32 vCPU-hours."]}}